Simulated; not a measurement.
{"series": "Guests on Se's site in ZnSe (F-43m)", "what_changes": "the guest", "about": "These values are gathered from the members' own records, and the series may have further members that aren't given here. A pair of members is compared in the methods that have both. The methods disagree on it if two put it in opposite orders, each by more than any stated margin, and it's otherwise too close to tell if one is within that margin. Signs are counted likewise. A percentage is null where the mean size is within the margin. Agreement between methods doesn't show that they're right.", "quantities": [{"quantity": "the donor level, at which it stops being positive, in eV below the conduction-band bottom", "methods_and_checks": ["Each member is one guest atom in a supercell at one k-point, corrected for the cell's size, and usually by a larger cell in r²SCAN, which in narrow gaps has four. With VASP its structures were searched for in PBEsol and relaxed in r²SCAN, with rVV10 where that is named. The hybrids HSE06 and DD-RSH-CAM, in our DFT code, start mainly from those and from each other's, and r²SCAN's levels are set against HSE06's band edges, so the three aren't independent. Spin–orbit coupling is left out. Where an element has several sites, members may be on different ones. A value that isn't settled is left out, and the members' own records have further doubts. On 104 measured levels r²SCAN was 14% of the gap off on average, which passed our mark. It missed on 3d metals on a site and in Ge. On 105 measured levels HSE06 was 13% of the gap off on average, which passed our mark. It missed on 3d metals on a site, on interstitials and in Ge. On 98 measured levels DD-RSH-CAM was 16% of the gap off on average, which passed our mark. It missed on 3d metals on a site, on interstitials, in Ge, on single acceptors, on interstitial hydrogen and on 3d metals. The tests of the method as it's run here weren't blind: the calculation, and our rules for which values count, were refined after results on those cases had been seen, though nothing was fitted to them. In earlier blind tests against measurement, all three passed our mark on hydrogen and missed it on single donors, and r²SCAN passed it on 3d metals and missed it on single acceptors. A level in the gap is never negative, so the tally of signs says nothing here."], "members": [{"member": "H", "note": "It is (+1/−1) in each method.", "r²SCAN": 0.48, "HSE06": 0.38, "DD-RSH-CAM": 0.72}, {"member": "B", "note": "It is (+3/0) in each method.", "r²SCAN": 1.79, "HSE06": 1.64, "DD-RSH-CAM": 2.0}, {"member": "C", "note": "None is counted, though there may be one, in each method."}, {"member": "N", "note": "None was found in each method."}, {"member": "O", "note": "None was found in each method."}, {"member": "F", "note": "It is (+1/−1) in each method.", "r²SCAN": 0.44, "HSE06": 0.33, "DD-RSH-CAM": 0.69}, {"member": "Si", "note": "It is (+2/0) in HSE06 and DD-RSH-CAM.", "r²SCAN": 1.93, "HSE06": 1.87, "DD-RSH-CAM": 2.23}, {"member": "P", "note": "None is counted, though there may be one, in r²SCAN and HSE06.", "DD-RSH-CAM": 2.97}, {"member": "S", "note": "None was found in each method."}, {"member": "Cl", "note": "A hydrogen-like model gives it in each method.", "r²SCAN": 0.02, "HSE06": 0.02, "DD-RSH-CAM": 0.02}, {"member": "Ge", "note": "It is (+2/0) in DD-RSH-CAM.", "r²SCAN": 1.78, "HSE06": 1.72, "DD-RSH-CAM": 2.02}, {"member": "As", "note": "None is counted, though there may be one, in r²SCAN.", "HSE06": 2.26, "DD-RSH-CAM": 2.56}, {"member": "Br", "note": "A hydrogen-like model gives it in each method.", "r²SCAN": 0.02, "HSE06": 0.02, "DD-RSH-CAM": 0.02}, {"member": "Sn", "r²SCAN": 1.49, "HSE06": 1.43, "DD-RSH-CAM": 1.74}, {"member": "Sb", "note": "It isn't settled in r²SCAN.", "HSE06": 1.95, "DD-RSH-CAM": 2.29}, {"member": "Te", "note": "None was found in each method."}, {"member": "I", "note": "A hydrogen-like model gives it in each method.", "r²SCAN": 0.02, "HSE06": 0.02, "DD-RSH-CAM": 0.02}, {"member": "Bi", "r²SCAN": 1.68, "HSE06": 1.72, "DD-RSH-CAM": 2.06}], "agreement": {"margin": 0.05, "all methods": {"on_each_member's_sign": {"agree": 9, "disagree": 0, "too_close_to_tell": 3}, "on_each_pair's_order": {"agree": 59, "disagree": 1, "too_close_to_tell": 6}}, "HSE06 against DD-RSH-CAM": {"on_each_member's_sign": {"agree": 9, "disagree": 0, "too_close_to_tell": 3}, "on_each_pair's_order": {"agree": 60, "disagree": 0, "too_close_to_tell": 6}, "mean_difference": -0.251, "mean_absolute_difference_as_percent_of_the_mean_size": 18.4, "mean_absolute_difference_in_changes_between_members_as_percent_of_their_mean_size": 13.5}, "r²SCAN against DD-RSH-CAM": {"on_each_member's_sign": {"agree": 7, "disagree": 0, "too_close_to_tell": 3}, "on_each_pair's_order": {"agree": 38, "disagree": 1, "too_close_to_tell": 6}, "mean_difference": -0.187, "mean_absolute_difference_as_percent_of_the_mean_size": 16.2, "mean_absolute_difference_in_changes_between_members_as_percent_of_their_mean_size": 14.0}}}, {"quantity": "the acceptor level, at which it turns negative, in eV above the valence-band top", "methods_and_checks": ["Each member is one guest atom in a supercell at one k-point, corrected for the cell's size, and usually by a larger cell in r²SCAN, which in narrow gaps has four. With VASP its structures were searched for in PBEsol and relaxed in r²SCAN, with rVV10 where that is named. The hybrids HSE06 and DD-RSH-CAM, in our DFT code, start mainly from those and from each other's, and r²SCAN's levels are set against HSE06's band edges, so the three aren't independent. Spin–orbit coupling is left out. Where an element has several sites, members may be on different ones. A value that isn't settled is left out, and the members' own records have further doubts. On 104 measured levels r²SCAN was 14% of the gap off on average, which passed our mark. It missed on 3d metals on a site and in Ge. On 105 measured levels HSE06 was 13% of the gap off on average, which passed our mark. It missed on 3d metals on a site, on interstitials and in Ge. On 98 measured levels DD-RSH-CAM was 16% of the gap off on average, which passed our mark. It missed on 3d metals on a site, on interstitials, in Ge, on single acceptors, on interstitial hydrogen and on 3d metals. The tests of the method as it's run here weren't blind: the calculation, and our rules for which values count, were refined after results on those cases had been seen, though nothing was fitted to them. In earlier blind tests against measurement, all three passed our mark on hydrogen and missed it on single donors, and r²SCAN passed it on 3d metals and missed it on single acceptors. A level in the gap is never negative, so the tally of signs says nothing here."], "members": [{"member": "H", "note": "It is (+1/−1) in each method.", "r²SCAN": 1.94, "HSE06": 2.04, "DD-RSH-CAM": 2.36}, {"member": "B", "r²SCAN": 1.09, "HSE06": 1.13, "DD-RSH-CAM": 1.39}, {"member": "C", "note": "It is probably shallower than is given in r²SCAN.", "r²SCAN": 0.22, "HSE06": 0.49, "DD-RSH-CAM": 0.93}, {"member": "N", "note": "A hydrogen-like model gives it in r²SCAN and HSE06.", "r²SCAN": 0.11, "HSE06": 0.11, "DD-RSH-CAM": 0.29}, {"member": "O", "note": "None was found in each method."}, {"member": "F", "note": "It is (+1/−1) in each method.", "r²SCAN": 1.98, "HSE06": 2.09, "DD-RSH-CAM": 2.39}, {"member": "Si", "note": "It isn't settled in r²SCAN.", "HSE06": 1.3, "DD-RSH-CAM": 1.69}, {"member": "P", "note": "It rests on a trapped carrier's orbital in r²SCAN.", "r²SCAN": 0.55, "HSE06": 0.42, "DD-RSH-CAM": 0.74}, {"member": "S", "note": "None was found in each method."}, {"member": "Cl", "note": "None was found in each method."}, {"member": "Ge", "note": "It isn't settled in r²SCAN.", "HSE06": 1.43, "DD-RSH-CAM": 1.82}, {"member": "As", "note": "It rests on a trapped carrier's orbital in r²SCAN.", "r²SCAN": 0.75, "HSE06": 0.61, "DD-RSH-CAM": 0.93}, {"member": "Br", "note": "None was found in each method."}, {"member": "Sn", "note": "It isn't settled in r²SCAN.", "HSE06": 1.76, "DD-RSH-CAM": 2.15}, {"member": "Sb", "note": "It rests on a trapped carrier's orbital in r²SCAN.", "r²SCAN": 1.11, "HSE06": 0.98, "DD-RSH-CAM": 1.33}, {"member": "Te", "note": "None was found in each method."}, {"member": "I", "note": "None is counted, though there may be one, in each method."}, {"member": "Bi", "r²SCAN": 1.31, "HSE06": 1.25, "DD-RSH-CAM": 1.6}], "agreement": {"margin": 0.05, "all methods": {"on_each_member's_sign": {"agree": 12, "disagree": 0}, "on_each_pair's_order": {"agree": 61, "disagree": 1, "too_close_to_tell": 4}}, "DD-RSH-CAM against HSE06": {"on_each_member's_sign": {"agree": 12, "disagree": 0}, "on_each_pair's_order": {"agree": 63, "disagree": 0, "too_close_to_tell": 3}, "mean_difference": 0.334, "mean_absolute_difference_as_percent_of_the_mean_size": 29.5, "mean_absolute_difference_in_changes_between_members_as_percent_of_their_mean_size": 10.2}, "r²SCAN against HSE06": {"on_each_member's_sign": {"agree": 9, "disagree": 0}, "on_each_pair's_order": {"agree": 33, "disagree": 1, "too_close_to_tell": 2}, "mean_difference": -0.00667, "mean_absolute_difference_as_percent_of_the_mean_size": 10.7, "mean_absolute_difference_in_changes_between_members_as_percent_of_their_mean_size": 19.7}}}, {"quantity": "formation energy from the elements at 0 K, with the Fermi level in mid-gap, in eV", "methods_and_checks": ["The guest comes from its element at 0 K, and any atom that it replaces returns to its own, so no compound limits their chemical potentials. The Fermi level is in the middle of HSE06's gap, and each method has its own lowest charge there. The elements have r²SCAN's structures and magnetic orders in each method, but for weak moments and moves worth under 0.05 eV, and any change that r²SCAN found in a larger supercell is added in each. Unless it's noted otherwise, the r²SCAN and rev-vdW-DF2 values are VASP's, shifted by our DFT code's difference from it on single points in r²SCAN. The HSE06 value comes from the same code and supercells as its levels, with no dispersion forces. The rev-vdW-DF2 value comes from single points in VASP on r²SCAN's structures and spins, at each charge within 0.5 eV of the lowest in r²SCAN. HSE06's and rev-vdW-DF2's formation energies haven't been checked against measurements."], "members": [{"member": "H", "r²SCAN": 3.04, "HSE06": 2.91, "rev-vdW-DF2": 2.78}, {"member": "B", "r²SCAN": 5.77, "HSE06": 6.08, "rev-vdW-DF2": 5.27}, {"member": "C", "r²SCAN": 5.51, "HSE06": 5.82, "rev-vdW-DF2": 4.95}, {"member": "N", "r²SCAN": 2.45, "HSE06": 2.65, "rev-vdW-DF2": 1.97}, {"member": "O", "r²SCAN": -0.47, "HSE06": -0.39, "rev-vdW-DF2": -0.9}, {"member": "F", "r²SCAN": -1.11, "HSE06": -1.15, "rev-vdW-DF2": -1.16}, {"member": "Si", "note": "The charge in mid-gap is −1 in r²SCAN, 0 in HSE06.", "r²SCAN": 4.28, "HSE06": 4.55}, {"member": "P", "r²SCAN": 1.54, "HSE06": 1.68, "rev-vdW-DF2": 1.38}, {"member": "S", "r²SCAN": -0.2, "HSE06": -0.18, "rev-vdW-DF2": -0.3}, {"member": "Cl", "r²SCAN": -0.12, "HSE06": -0.04, "rev-vdW-DF2": -0.27}, {"member": "Ge", "r²SCAN": 3.96, "HSE06": 4.18, "rev-vdW-DF2": 3.57}, {"member": "As", "r²SCAN": 1.78, "HSE06": 1.91, "rev-vdW-DF2": 1.64}, {"member": "Br", "r²SCAN": 0.28, "HSE06": 0.25, "rev-vdW-DF2": 0.26}, {"member": "Sn", "r²SCAN": 4.12, "HSE06": 4.37, "rev-vdW-DF2": 3.77}, {"member": "Sb", "r²SCAN": 2.65, "HSE06": 2.81, "rev-vdW-DF2": 2.55}, {"member": "Te", "r²SCAN": 0.75, "HSE06": 0.77, "rev-vdW-DF2": 0.77}, {"member": "I", "r²SCAN": 0.88, "HSE06": 0.86, "rev-vdW-DF2": 0.82}, {"member": "Bi", "r²SCAN": 3.32, "HSE06": 3.49, "rev-vdW-DF2": 3.13}], "agreement": {"margin": 0.1, "all methods": {"on_each_member's_sign": {"agree": 17, "disagree": 0, "too_close_to_tell": 1}, "on_each_pair's_order": {"agree": 150, "disagree": 0, "too_close_to_tell": 3}}, "HSE06 against r²SCAN": {"on_each_member's_sign": {"agree": 17, "disagree": 0, "too_close_to_tell": 1}, "on_each_pair's_order": {"agree": 150, "disagree": 0, "too_close_to_tell": 3}, "mean_difference": 0.119, "mean_absolute_difference_as_percent_of_the_mean_size": 6.1, "mean_absolute_difference_in_changes_between_members_as_percent_of_their_mean_size": 6.2}, "rev-vdW-DF2 against r²SCAN": {"on_each_member's_sign": {"agree": 17, "disagree": 0}, "on_each_pair's_order": {"agree": 134, "disagree": 0, "too_close_to_tell": 2}, "mean_difference": -0.231, "mean_absolute_difference_as_percent_of_the_mean_size": 10.4, "mean_absolute_difference_in_changes_between_members_as_percent_of_their_mean_size": 8.8}}}, {"quantity": "its charge with the Fermi level in mid-gap", "methods_and_checks": ["Each member is one guest atom in a supercell at one k-point, corrected for the cell's size, and usually by a larger cell in r²SCAN, which in narrow gaps has four. With VASP its structures were searched for in PBEsol and relaxed in r²SCAN, with rVV10 where that is named. The hybrids HSE06 and DD-RSH-CAM, in our DFT code, start mainly from those and from each other's, and r²SCAN's levels are set against HSE06's band edges, so the three aren't independent. Spin–orbit coupling is left out. Where an element has several sites, members may be on different ones. A value that isn't settled is left out, and the members' own records have further doubts. On 104 measured levels r²SCAN was 14% of the gap off on average, which passed our mark. It missed on 3d metals on a site and in Ge. On 105 measured levels HSE06 was 13% of the gap off on average, which passed our mark. It missed on 3d metals on a site, on interstitials and in Ge. On 98 measured levels DD-RSH-CAM was 16% of the gap off on average, which passed our mark. It missed on 3d metals on a site, on interstitials, in Ge, on single acceptors, on interstitial hydrogen and on 3d metals. The tests of the method as it's run here weren't blind: the calculation, and our rules for which values count, were refined after results on those cases had been seen, though nothing was fitted to them. In earlier blind tests against measurement, all three passed our mark on hydrogen and missed it on single donors, and r²SCAN passed it on 3d metals and missed it on single acceptors. In the tallies, a charge of 0 or two equal charges count as too close to tell."], "members": [{"member": "H", "r²SCAN": 1.0, "HSE06": 1.0, "DD-RSH-CAM": 1.0}, {"member": "B", "r²SCAN": -1.0, "HSE06": -1.0, "DD-RSH-CAM": -1.0}, {"member": "C", "r²SCAN": -1.0, "HSE06": -1.0, "DD-RSH-CAM": -1.0}, {"member": "N", "r²SCAN": -1.0, "HSE06": -1.0, "DD-RSH-CAM": -1.0}, {"member": "O", "r²SCAN": 0.0, "HSE06": 0.0, "DD-RSH-CAM": 0.0}, {"member": "F", "r²SCAN": 1.0, "HSE06": 1.0, "DD-RSH-CAM": 1.0}, {"member": "Si", "r²SCAN": -1.0, "HSE06": 0.0, "DD-RSH-CAM": 0.0}, {"member": "P", "r²SCAN": -1.0, "HSE06": -1.0, "DD-RSH-CAM": -1.0}, {"member": "S", "r²SCAN": 0.0, "HSE06": 0.0, "DD-RSH-CAM": 0.0}, {"member": "Cl", "r²SCAN": 1.0, "HSE06": 1.0, "DD-RSH-CAM": 1.0}, {"member": "Ge", "r²SCAN": 0.0, "HSE06": 0.0, "DD-RSH-CAM": 0.0}, {"member": "As", "r²SCAN": -1.0, "HSE06": -1.0, "DD-RSH-CAM": -1.0}, {"member": "Br", "r²SCAN": 1.0, "HSE06": 1.0, "DD-RSH-CAM": 1.0}, {"member": "Sn", "r²SCAN": 0.0, "HSE06": 0.0, "DD-RSH-CAM": 0.0}, {"member": "Sb", "r²SCAN": -1.0, "HSE06": -1.0, "DD-RSH-CAM": -1.0}, {"member": "Te", "r²SCAN": 0.0, "HSE06": 0.0, "DD-RSH-CAM": 0.0}, {"member": "I", "r²SCAN": 1.0, "HSE06": 1.0, "DD-RSH-CAM": 1.0}, {"member": "Bi", "r²SCAN": 0.0, "HSE06": 0.0, "DD-RSH-CAM": 0.0}], "agreement": {"all methods": {"on_each_member's_sign": {"agree": 11, "disagree": 0, "too_close_to_tell": 7}, "on_each_pair's_order": {"agree": 101, "disagree": 0, "too_close_to_tell": 52}}, "HSE06 against r²SCAN": {"on_each_member's_sign": {"agree": 11, "disagree": 0, "too_close_to_tell": 7}, "on_each_pair's_order": {"agree": 101, "disagree": 0, "too_close_to_tell": 52}, "mean_difference": 0.0556, "mean_absolute_difference_as_percent_of_the_mean_size": 8.3, "mean_absolute_difference_in_changes_between_members_as_percent_of_their_mean_size": 12.0}, "DD-RSH-CAM against r²SCAN": {"on_each_member's_sign": {"agree": 11, "disagree": 0, "too_close_to_tell": 7}, "on_each_pair's_order": {"agree": 101, "disagree": 0, "too_close_to_tell": 52}, "mean_difference": 0.0556, "mean_absolute_difference_as_percent_of_the_mean_size": 8.3, "mean_absolute_difference_in_changes_between_members_as_percent_of_their_mean_size": 12.0}}}, {"quantity": "the distance from the guest to its nearest atom at that charge, in Å", "methods_and_checks": ["It is VASP's, in the first supercell, after a search in PBEsol, and wasn't checked against measurement. Each functional relaxes from the last one's structure, and stops once it's predicted to gain under 8 meV more (16 in r²SCAN, after its first step), so distances may be a few hundredths of an Å off its own minimum, or still the last one's."], "members": [{"member": "H", "r²SCAN": 1.76}, {"member": "B", "r²SCAN": 2.05}, {"member": "C", "r²SCAN": 1.97}, {"member": "N", "r²SCAN": 1.98}, {"member": "O", "r²SCAN": 2.08}, {"member": "F", "r²SCAN": 2.02}, {"member": "Si", "r²SCAN": 2.3}, {"member": "P", "r²SCAN": 2.28}, {"member": "S", "r²SCAN": 2.36}, {"member": "Cl", "r²SCAN": 2.57}, {"member": "Ge", "r²SCAN": 2.38}, {"member": "As", "r²SCAN": 2.35}, {"member": "Br", "r²SCAN": 2.65}, {"member": "Sn", "r²SCAN": 2.52}, {"member": "Sb", "r²SCAN": 2.49}, {"member": "Te", "r²SCAN": 2.57}, {"member": "I", "r²SCAN": 2.73}, {"member": "Bi", "r²SCAN": 2.57}]}]}